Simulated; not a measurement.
{"formula": "Sc6InGa", "space_group": "P4/mmm", "property": "magnetic ground state among collinear orders", "method": {"name": "r²SCAN", "program": "dft", "known_error": "On metals with no moment on V to Ni or in an f shell in our tests, it told rightly whether a magnet has a net moment or is an antiferromagnet in 4 of 7, gave moments to 7 of 18 that have no magnetic order, and made weak magnets' moments several times too large. Its competing phases and elements may have used any of our builds. Put on one zero, their energies agreed within 0.13 meV per atom in nine of ten, but about one magnetic run in fifty ended in another state."}, "notes": ["The moments are spins alone, and a site's is that within a sphere whose radius is about 0.4 of its atom's shortest bond.", "A label such as Sc1 counts that element's sites, in the structure's order.", "The polarisation is averaged over about 0.1 eV.", "r²SCAN can give a metal moments that are too large, or that the real one lacks, and can choose the wrong order."], "caution": "Some of these results are doubtful; see the notes after them.", "structure": {"cell": {"a": 4.459, "c": 8.911}, "sites": [["Sc", "1a", 0, 0, 0], ["Sc", "1b", 0, 0, 0.5], ["Sc", "4i", 0, 0.5, 0.2574], ["In", "1c", 0.5, 0.5, 0], ["Ga", "1d", 0.5, 0.5, 0.5]], "relaxed_in": "r²SCAN", "starting_structure": "a calculated one from the Alexandria database"}, "values": {"magnetic_order": "ferromagnetic", "kind_of_order_is_decided_in_this_method": true, "net_moment_μB_per_formula_unit": 3.81, "magnetisation_T": 0.25, "site_moments_μB": {"Sc1": 0.43, "Sc2": 0.53, "Sc3": 0.47, "In": -0.07, "Ga": -0.09}, "spin_polarisation_at_fermi_level_percent": 72, "list_of_orders": [{"order": "parallel spins", "energy_meV_per_magnetic_atom": 0}, {"order": "spins opposed in none of the Sc2–Sc3 pairs at 3.11 Å, half of the Sc1–Sc3 pairs at 3.20 Å and half of the Sc1–Sc2 pairs at 4.46 Å", "energy_meV_per_magnetic_atom": 11.4}, {"order": "spins opposed in half of the Sc2–Sc3 pairs at 3.11 Å, half of the Sc1–Sc3 pairs at 3.20 Å and all of the Sc1–Sc2 pairs at 4.46 Å (0.2 to 0.6 μB on Sc)", "energy_meV_per_magnetic_atom": 15.7}]}, "ground_state": {"method": "r²SCAN", "program": "dft", "energy_above_hull_meV_per_atom": 39}, "notes_on_the_results": {"notes": ["By their coarse meshes of k-points, the list's energies can be several meV off.", "This is the lowest state found from 17 collinear starts. The list's distances and energies, per Sc, are from rougher runs with fewer k-points, on the structure relaxed from parallel spins. With the two compared states relaxed and with the full k-points, the best other state of short period (spins opposed in half of the Sc2–Sc3 pairs at 3.11 Å, half of Sc1–Sc3 at 3.20 Å and all of Sc1–Sc2 at 4.46 Å) lies 10.8 meV per Sc higher. An order that turns over less often, as with two layers up and two down, or unevenly, as with one spin in four, lies closer to parallel spins, at +9.9 meV per Sc with the full k-points, but isn't counted as the best other state. The list leaves out further states, from +17.4 up."]}}